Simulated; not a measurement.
{"formula": "CoNi3Al4", "space_group": "P4/mmm", "property": "electric field gradients and quadrupole couplings", "method": {"name": "r²SCAN", "program": "our DFT code", "known_error": "In our tests on 74 crystals, none a known magnet or with a U, 83 quadrupole couplings lay typically 10% from the measured ones, but small ones can be far off, and in four salts with nearly degenerate d orbitals Fe's Mössbauer splittings were mostly 1.6 to 3 times too large."}, "notes": ["The gradients are for atoms at rest. Vzz is the tensor's principal value of largest size. A coupling is the size of eQVzz/h, for the isotope's tabulated quadrupole moment Q (Stone, IAEA, INDC(NDS)-0833, 2021). A site's number counts its element's sites in the structure's order.", "The gradients are those of the magnetic state, whose order, uneven filling of the orbitals or slight distortion can give a site a gradient or an asymmetry that the structure's symmetry forbids. Where it makes a site's atoms differ, the largest is given. An NQR line leaves out the hyperfine field of that order, which would split it.", "The remaining notes are on the crystal's structure and ground state.", "r²SCAN puts the magnetic metals Cr, Fe and Co too low in energy beside many of their compounds, so one that has been made can seem unstable, most of all where that element is among its competing phases.", "r²SCAN can give a metal moments that are too large, or that the real one lacks, and can choose the wrong order."], "caution": "Some of these results are doubtful; see the notes after them.", "values": {"sites": {"Co": {"Vzz_1e21_V_per_m2": 0.55, "asymmetry": 0.0, "isotope": "59Co", "quadrupole_coupling_size_MHz": 5.61, "highest_NQR_line_MHz": 1.2}, "Ni1": {"Vzz_1e21_V_per_m2": -0.16, "asymmetry": 0.0, "isotope": "61Ni", "quadrupole_coupling_size_MHz": 0.634, "highest_NQR_line_MHz": 0.317}, "Ni2": {"Vzz_1e21_V_per_m2": -0.41, "asymmetry": 0.0, "isotope": "61Ni", "quadrupole_coupling_size_MHz": 1.61, "highest_NQR_line_MHz": 0.803}, "Al1": {"Vzz_1e21_V_per_m2": 0.16, "asymmetry": 0.0, "Vzz_axis": "along c", "isotope": "27Al", "quadrupole_coupling_size_MHz": 0.558, "highest_NQR_line_MHz": 0.167}, "Al2": {"Vzz_1e21_V_per_m2": -0.1, "asymmetry": 0.0, "Vzz_axis": "along c", "isotope": "27Al", "quadrupole_coupling_size_MHz": 0.352, "highest_NQR_line_MHz": 0.106}}}, "structure": {"cell": {"a": 2.86, "c": 11.409}, "sites": [["Co", "1a", 0, 0, 0], ["Ni", "1b", 0, 0, 0.5], ["Ni", "2g", 0, 0, 0.2482], ["Al", "2h", 0.5, 0.5, 0.1216], ["Al", "2h", 0.5, 0.5, 0.3744]], "relaxed_in": "r²SCAN", "starting_structure": "a calculated one from the Alexandria database"}, "ground_state": {"method": "r²SCAN", "program": "our DFT code", "energy_above_hull_meV_per_atom": 6, "magnetic_order": "antiferromagnetic"}, "notes_on_the_results": {"notes": ["By Löwdin's projections, Al1's p orbital along the axis of Vzz holds 0.81 electrons, and the two across it 0.82 each on average; Al2's p orbital along the axis of Vzz holds 0.83 electrons, and the two across it 0.82 each on average. These counts move charge from anions to cations, so they compare only between sites with like neighbours, and to about 0.03 electron. In our tests an imbalance of under 0.2 electron followed the gradient poorly.", "The gradient at Ni1 and Ni2 is less sure than the known error says. In our repeats of gradients over 0.3 × 10²¹ V/m² that passed our other checks, our DFT code's and VASP's sizes differed by over a quarter at 17 of 48 sites of Ni and 12 of 44 of Ir, against 4% of all others.", "At Co, Ni1 and Ni2, a coarser mesh of k-points may change the gradient by up to a quarter, or by 0.04 × 10²¹ V/m² where it is small."]}, "run_times": {"this_property": ["Our DFT code, r²SCAN single point with electric field gradients, 2 runs (16 atoms, spin-polarised): 22 s (576 k-points) and 44 s (968 k-points) on 16 vCPUs (AMD EPYC).", "Our DFT code, r²SCAN single point (16 atoms, 576 k-points, spin-polarised): 27 s on 16 vCPUs (AMD EPYC).", "Together these used 25 vCPU-minutes."]}}